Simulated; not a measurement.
{"step": "H in the O vacancy + H on a nearby anion → the vacancy + H₂, in a cell of charge +2", "site": "a vacancy of O", "place": "0.3 Å into the amorphous SiO₂ from interface 1, amorphous InGaZnO₄ under amorphous SiO₂", "stack": "amorphous SiO₂ on amorphous InGaZnO₄", "series": ["the reactions of one O vacancy (at O207, a vacancy of O) in a stack of amorphous SiO₂ on amorphous InGaZnO₄, by the reagent", "the step H in the O vacancy + H on a nearby anion → the vacancy + H₂, in a cell of charge +2, at the O vacancy of amorphous SiO₂ in a stack of amorphous SiO₂ on amorphous InGaZnO₄, by its depth at interface 1, amorphous InGaZnO₄ under amorphous SiO₂"], "model": "The clean cell has 245 atoms and is 11.0 × 11.0 Å in the plane. It repeats 14 Å of amorphous InGaZnO₄ and 12 Å of amorphous SiO₂, with no vacuum. The periodic stack has 14 Å of amorphous InGaZnO₄ and 12 Å of amorphous SiO₂, with two abrupt interfaces and no hydrogen. Both glasses were melted and quenched together, with walls to keep their cations from mixing, on the learned potential NEP89, and then annealed on the learned potential PET-MAD, while a restraint kept the layers from polarising along the normal. This one was chosen from 8 that r²SCAN relaxed, by their energies, gaps, built-in fields and odd coordinations. r²SCAN aged it by keeping whichever of 644 local disturbances lowered it, and relaxed its atoms and its period at a fixed area. The disorder of so small a cell leaves a built-in field of about 0.6 V/nm in the amorphous SiO₂, in r²SCAN. It is one model of many possible local structures.", "method": "Plane-wave PAW DFT in our DFT code, with waves that fade out about a cutoff of 510 eV and end at 561, the one k-point (¼, ¼, ¼) and 0.01 eV of Gaussian smearing. A model of springs sketched routes for this step, with its possible partners and the sides from which they meet. A learned potential followed those, and proposed 4 routes. The meta-GGA r²SCAN took a single point at each one's top, and relaxed the ends of each, with all atoms free in a fixed lattice. It ran a climbing-image nudged elastic band of five inner images on 1 of them. The screened hybrid HSE06 then relaxed that route's ends and band again. The values in the double range-separated hybrid HISS are single points on HSE06's structures. A charge's periodic images are removed by this study's own solution of Komsa and Pasquarello's model for layered dielectrics. A band edge is the bulk's in the same functional, lined up by the potential in its layer. Every functional's start, top and end were solved with a search for lower electronic states. This is one step at one site of one model, and another mechanism can be lower. The energies have no vibrations, tunnelling or temperature.", "known_errors": "Against 10 measured activation energies of H₂'s reaction with dangling bonds and of the H's loss, with zero-point terms, HSE06 was 0.35 eV off on average (16% of their size). That missed our marks, but beat predicting no change between like cases. The others' mean misses were: HISS 0.36 eV (17%), r²SCAN 0.39 eV (18%). At the Si and Ge of a channel, its barriers counted from H₂ in the gas were on average 0.33 eV too low (21%), and its energies to free an H atom 0.48 eV too high (18%). Some of the measured barriers count from H₂ dissolved in the oxide, which could move that first error by 0.1 eV (6%) either way. Those are all in Si, SiGe, SiC or SiO₂, and no other material's, passivant's or step's energy was checked. In 162 cases drawn at random, a wider search from another seed found a top over 0.1 eV lower in r²SCAN for 11, by up to 1.05 eV (65% of its barrier). In 124 cases, VASP's r²SCAN barrier on the same structures differed by 0.01 eV on average (0.9%).", "notes": ["In HSE06 and r²SCAN the end's H₂ is stretched, so it is bound to the site and not free.", "In HSE06 the end lies under 0.03 eV below the top, and so is hardly a minimum.", "In r²SCAN the program warned that the band's barrier is doubtful.", "In r²SCAN no point of the path is higher than its end, which stands for the top.", "The two paths differ in whether In26–O196 and Zn53–O196 change, so some of the functionals' spread may come from that."], "conventions": "The reaction energy is the end's less the start's. Each is this route's own local minimum, with the reactants or the products side by side, and their lowest form can lie well under it. Atoms keep their numbers in the clean stack, but for added ones and the site's own H, which follow those, and z runs across the layers. Each near atom is given in one periodic image, so a bond may cross the cell's edge. An IAO charge is an atom's charge in our DFT code's intrinsic atomic orbitals. This thin cell's gap is wider than the bulk's, so it can hold a carrier on atoms that it would leave in a thick layer.", "bonds_in_HSE06": {"broken": ["In25–O184", "In26–O196", "In28–O212", "Zn53–H246", "O131–H247", "Si151–H246"], "formed": ["In28–O223", "In30–O127", "Zn53–O196", "H246–H247"]}, "barrier_eV": {"HSE06": 1.95, "HISS": 2.05, "r²SCAN": 1.88}, "reverse_barrier_eV": {"HSE06": 0.0, "HISS": 0.02, "r²SCAN": 0.0}, "reaction_energy_eV": {"HSE06": 1.95, "HISS": 2.03, "r²SCAN": 1.88}, "agreement_of_the_functionals": {"spread_of_the_barrier": "0.17 eV, or 9% of HSE06's barrier", "all_give_the_reaction_energy_one_sign": true}, "paths": {"HSE06": {"distance_along_it_angstrom": [0.0, 0.85, 1.59, 2.58, 3.5, 4.3, 4.53], "uncorrected_energy_eV": [0.0, 0.14, 0.13, 0.3, 0.88, 2.01, 2.01], "lengths_angstrom": {"In25–O184": [2.38, 2.44, 2.46, 2.6, 2.81, 2.86, 2.9], "In26–O196": [2.44, 2.43, 2.94, 2.88, 2.98, 2.99, 2.97], "In28–O212": [2.18, 2.72, 3.02, 3.25, 3.35, 3.33, 3.32], "In28–O223": [3.17, 2.43, 2.26, 2.17, 2.13, 2.17, 2.17], "In28–H246": [2.92, 2.78, 2.79, 2.9, 2.98, 2.86, 2.88], "In30–O127": [3.6, 3.53, 3.43, 2.69, 2.42, 2.33, 2.3], "Zn53–O196": [2.59, 2.75, 2.2, 2.2, 2.12, 2.09, 2.1], "Zn53–H246": [1.92, 1.97, 1.97, 1.99, 2.31, 2.33, 2.28], "O131–H247": [0.98, 0.98, 0.98, 0.97, 0.99, 1.75, 1.92], "Si151–H246": [1.53, 1.53, 1.51, 1.51, 1.53, 1.87, 1.95], "O230–H247": [1.82, 1.82, 1.86, 2.01, 2.3, 2.19, 2.18], "H246–H247": [2.35, 2.36, 2.35, 2.21, 1.5, 0.8, 0.78]}}, "r²SCAN": {"distance_along_it_angstrom": [0.0, 0.34, 1.11, 2.08, 2.6, 3.27, 4.04], "uncorrected_energy_eV": [0.0, 0.02, 0.14, 0.29, 0.5, 1.44, 1.94], "lengths_angstrom": {"In25–O184": [2.35, 2.37, 2.42, 2.54, 2.64, 2.74, 2.81], "In28–O212": [2.19, 2.23, 2.85, 3.15, 3.22, 3.23, 3.2], "In28–O223": [3.13, 2.99, 2.32, 2.18, 2.16, 2.17, 2.2], "In28–H246": [2.92, 2.91, 2.81, 2.9, 2.97, 2.93, 2.8], "In30–O127": [3.55, 3.54, 3.34, 2.58, 2.43, 2.35, 2.28], "Zn53–H246": [1.89, 1.9, 1.94, 1.96, 2.11, 2.37, 2.2], "O131–H247": [0.98, 0.98, 0.98, 0.98, 0.98, 1.15, 1.88], "Si151–H246": [1.53, 1.53, 1.53, 1.54, 1.54, 1.65, 2.12], "O230–H247": [1.84, 1.86, 1.88, 2.03, 2.2, 2.34, 2.31], "H246–H247": [2.36, 2.37, 2.35, 2.21, 1.87, 1.15, 0.78]}}}, "hydrogen's_vibrations_in_r²SCAN": {"moving_atoms_with_all_others_held": ["H246", "H247"], "harmonic_modes_per_cm": {"start": [629, 872, 1061, 1143, 1903, 3381], "top": [307, 526, 610, 657, 965, 3765], "end": [307, 526, 610, 657, 965, 3765]}, "zero_point_energy_to_add_eV": {"barrier": {"H": -0.134, "D": -0.095}, "reverse_barrier": {"H": 0.0, "D": 0.0}, "reaction_energy": {"H": -0.134, "D": -0.095}}}, "rates": {"about": "Estimates as (kT/h) exp(−barrier/kT), with any zero-point term above, and with no entropy or tunnelling. They are for atoms that already lie as at that end, so the supply of a reactant isn't in them. A barrier under 0.15 eV has none, nor has a path with no top between its ends, or an end that is held or that lies over a dip. The isotope ratio is from the harmonic partition functions of the modes above. An error of 0.1 eV is a factor of 18 at 125 °C, and of 6 at 400 °C.", "forward at 125 °C": {"log10_per_second": {"HSE06": -10.1, "HISS": -11.3}, "spread_in_decades": 1.2}, "forward at 400 °C": {"log10_per_second": {"HSE06": -0.4, "HISS": -1.2}, "spread_in_decades": 0.8}}, "electrons_in_HSE06": {"gap of amorphous InGaZnO₄, eV": 2.62, "start": {"iao_charges": {"H246": -0.31, "H247": 0.4, "Si151": 1.6, "Zn53": 1.53, "In28": 1.3, "O230": -0.91}}, "top": {"iao_charges": {"H246": -0.11, "H247": 0.19, "Si151": 1.77, "Zn53": 1.52, "In28": 1.28, "O230": -0.9}}, "end": {"iao_charges": {"H246": -0.08, "H247": 0.16, "Si151": 1.79, "Zn53": 1.52, "In28": 1.28, "O230": -0.9}}}, "ends_in_HSE06": {"start": [{"atom": "H246", "bonds_angstrom": {"Si151": 1.526, "Zn53": 1.917}, "bond_angles_degrees": [122.9]}, {"atom": "H247", "bonds_angstrom": {"O131": 0.975}}, {"atom": "Si151", "bonds_angstrom": {"H246": 1.526, "O184": 1.592, "O244": 1.601, "O230": 1.633}, "bond_angles_degrees": [99.7, 103.7, 111.0, 111.5, 112.5, 116.9]}, {"atom": "Zn53", "bonds_angstrom": {"H246": 1.917, "O83": 1.93, "O243": 1.97, "O85": 1.974}, "bond_angles_degrees": [86.8, 91.1, 91.1, 103.2, 129.3, 163.2]}, {"atom": "In28", "bonds_angstrom": {"O127": 2.046, "O196": 2.062, "O212": 2.181, "O131": 2.202, "O136": 2.25}}, {"atom": "O230", "bonds_angstrom": {"Si151": 1.633, "Si175": 1.652}, "bond_angles_degrees": [136.6]}], "end": [{"atom": "H246", "bonds_angstrom": {"H247": 0.78}}, {"atom": "H247", "bonds_angstrom": {"H246": 0.78}}, {"atom": "Si151", "bonds_angstrom": {"O184": 1.553, "O244": 1.562, "O230": 1.573}, "bond_angles_degrees": [117.8, 118.1, 122.9]}, {"atom": "Zn53", "bonds_angstrom": {"O83": 1.901, "O243": 1.961, "O85": 1.969, "O196": 2.099}, "bond_angles_degrees": [78.3, 87.4, 107.9, 112.5, 125.8, 144.7]}, {"atom": "In28", "bonds_angstrom": {"O131": 2.002, "O196": 2.091, "O223": 2.172, "O127": 2.174, "O136": 2.198}}, {"atom": "O230", "bonds_angstrom": {"Si151": 1.573, "Si175": 1.66}, "bond_angles_degrees": [135.4]}]}, "near_atoms_in_HSE06_angstrom": {"start": {"H247": [0.49, -0.48, 1.01], "H246": [-0.48, 0.39, -0.95], "O131": [1.43, -0.58, 0.81], "Si151": [-1.79, 0.27, -0.17], "O230": [-1.31, -0.75, 1.02], "In28": [2.03, -1.07, -1.25], "O244": [-2.03, 1.75, 0.41], "O196": [1.08, -0.67, -3.04], "Zn53": [-0.31, 1.46, -2.53], "O64": [-1.19, -2.21, -1.69], "Si167": [2.23, -1.45, 2.03], "O184": [-2.98, -0.22, -1.1], "Si175": [-1.65, -2.3, 1.48], "Si174": [-1.36, 3.16, -0.03], "O243": [-0.82, 3.08, -1.54], "O177": [-0.75, -3.28, 0.56], "Ga18": [-0.61, -1.4, -3.32], "O76": [1.09, -1.58, 3.14], "O223": [2.2, 2.05, -1.79], "O212": [1.24, -3.1, -1.4], "O83": [-1.43, 0.23, -3.52], "Zn52": [-3.23, -2.13, -1.4], "O193": [-1.06, -0.23, 4.02], "Si168": [-0.31, -1.65, 3.94], "O219": [-1.3, -2.55, 3.01], "O179": [-3.25, -2.44, 1.22], "O127": [3.83, -0.64, -0.39], "O136": [3.67, -1.6, -2.69], "O85": [0.38, 2.66, -3.93], "Zn41": [2.26, 2.03, -3.7], "In25": [-3.5, 0.41, -3.33], "Si157": [4.78, -1.01, -1.64], "In26": [2.91, -1.17, -4.57], "In30": [-5.27, 2.22, -1.48]}, "top, those over 0.1 Å from the start": {"H247": [0.0, 0.0, 0.0], "H246": [-0.45, 0.21, -0.63], "O131": [1.57, -0.39, 0.67], "Si151": [-2.11, 0.2, 0.24], "O230": [-1.56, -0.81, 1.31], "In28": [2.34, -0.08, -1.17], "O244": [-2.01, 1.73, 0.54], "O196": [0.94, -0.29, -2.7], "O64": [-1.27, -2.25, -1.59], "Si167": [2.17, -1.35, 1.84], "O184": [-3.1, -0.23, -0.88], "Si175": [-1.7, -2.43, 1.6], "O243": [-0.79, 2.96, -1.52], "Ga18": [-0.51, -1.41, -3.09], "O76": [1.02, -1.51, 2.95], "O212": [1.14, -3.17, -1.51], "O83": [-1.44, 0.14, -3.41], "O219": [-1.3, -2.67, 3.13], "O179": [-3.3, -2.62, 1.31], "O127": [4.43, 0.16, -0.68], "O136": [3.53, -1.33, -2.54], "In25": [-3.41, 0.52, -3.63], "Si157": [4.94, -0.86, -1.85], "In26": [3.08, -1.17, -4.58], "In30": [-5.31, 1.94, -1.48]}, "end, those over 0.1 Å from the start": {"H247": [-0.1, 0.03, -0.07], "H246": [-0.5, 0.17, -0.73], "O131": [1.62, -0.38, 0.69], "Si151": [-2.18, 0.21, 0.27], "O230": [-1.56, -0.8, 1.31], "In28": [2.33, -0.09, -1.16], "O244": [-2.02, 1.74, 0.54], "O196": [0.94, -0.29, -2.71], "Zn53": [-0.27, 1.42, -2.62], "O64": [-1.28, -2.25, -1.59], "Si167": [2.19, -1.35, 1.85], "O184": [-3.16, -0.24, -0.85], "Si175": [-1.7, -2.43, 1.6], "O243": [-0.79, 2.96, -1.52], "Ga18": [-0.51, -1.41, -3.09], "O76": [1.04, -1.5, 2.96], "O212": [1.14, -3.16, -1.52], "O83": [-1.46, 0.14, -3.36], "O219": [-1.28, -2.66, 3.13], "O179": [-3.29, -2.62, 1.32], "O127": [4.44, 0.17, -0.69], "O136": [3.52, -1.33, -2.53], "In25": [-3.41, 0.52, -3.64], "Si157": [4.94, -0.86, -1.86], "In26": [3.08, -1.17, -4.58], "In30": [-5.31, 1.94, -1.48]}}, "run_times": ["r²SCAN relaxation in our DFT code (245 atoms): 102 s on 16 vCPUs (AMD EPYC).", "r²SCAN single point with a search for lower states in our DFT code, 3 runs (245 to 246 atoms): 126 to 204 s each on 16 vCPUs (AMD EPYC).", "sketches of the reaction's routes from a model of springs: 4 s on 2 vCPUs (AMD EPYC).", "searches for saddles and their ends with a learned potential, and not DFT (246 atoms): 80 s on one shared H100.", "r²SCAN single point in our DFT code, 4 runs (246 atoms): 43 to 85 s each on 16 vCPUs (AMD EPYC, Intel Xeon).", "r²SCAN relaxation of a reaction's end in our DFT code, 8 runs (246 atoms): 164 to 337 s each on 16 vCPUs (AMD EPYC, Intel Xeon).", "r²SCAN elastic band in our DFT code (246 atoms): 1,110 s on 16 vCPUs (Intel Xeon).", "HSE06 relaxation in our DFT code (245 atoms): 22 s on one H200.", "HSE06 single point with a search for lower states in our DFT code, 4 runs (245 to 246 atoms): 39 to 48 s each on one H200.", "HSE06 relaxation of a reaction's end in our DFT code, 2 runs (246 atoms): 22 to 27 s each on one H200.", "HSE06 elastic band in our DFT code (246 atoms): 106 s on one H200.", "HISS single point with a search for lower states in our DFT code, 4 runs (245 to 246 atoms): 61 to 80 s each on one H200.", "r²SCAN displacements of hydrogen in our DFT code, 2 runs (246 atoms): 327 to 329 s each on 16 vCPUs (AMD EPYC)."]}